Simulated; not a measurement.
{"formula": "C10H10AuCl5N2", "space_group": "Ibam", "property": "Bader charges", "method": {"name": "r²SCAN+rVV10, with Bader's analysis of the density", "program": "our DFT code", "known_error": "In our tests on over 100 crystals, our DFT code's and VASP's mean charges of an element differed by 0.01 e in the median, and by about 0.3 e at most, in perchlorates, where our DFT code's match a calculation with all the electrons."}, "notes": ["Sites are numbered by element in the order of the structure's list, and are given only where an element's atoms differ by 0.05 e or more.", "A Bader charge is not an oxidation state: in a salt it's usually smaller, and in an alloy it also counts how the atoms share the space.", "Our own script averages the atoms' charges, and gives any maximum of the density on a bond between two like atoms of a non-metal or metalloid to those atoms.", "The values leave out spin–orbit coupling."], "caution": "The crystal's structure or ground state is in some doubt; see the notes after the results.", "values": {"mean_charges_e": {"N": -1.37, "H": 0.23, "Au": 0.85, "C": 0.21, "Cl": -0.49}, "charges_of_unlike_sites_e": {"H1": 0.52, "H2": 0.16, "H3": 0.14, "C1": 0.01, "C2": 0.48, "C3": 0.04, "Cl1": -0.75, "Cl2": -0.42, "Cl3": -0.43}, "mean_basin_volumes_Å3": {"N": 13.9, "H": 4.8, "Au": 20.7, "C": 10.4, "Cl": 31.2}}, "structure": {"cell": {"a": 7.552, "b": 12.916, "c": 14.613}, "sites": [["N", "8g", 0, 0.2325, 0.25], ["H", "8g", 0, 0.1511, 0.25], ["H", "16k", 0.1226, 0.2342, 0.1236], ["H", "16k", 0.1248, 0.4288, 0.1173], ["Au", "4c", 0, 0, 0], ["C", "8g", 0, 0.443, 0.25], ["C", "16k", 0.0694, 0.2821, 0.1778], ["C", "16k", 0.0689, 0.3888, 0.1755], ["Cl", "4a", 0, 0, 0.25], ["Cl", "8j", 0.1368, 0.8406, 0], ["Cl", "8j", 0.2303, 0.5828, 0]], "relaxed_in": "r²SCAN+rVV10", "starting_structure": "a measured one from the Crystallography Open Database"}, "ground_state": {"method": "r²SCAN+rVV10", "program": "our DFT code", "energy_above_hull_meV_per_atom": 183, "magnetic_order": "none"}, "notes_on_the_results": {"notes": ["The remaining notes are on the crystal's structure and ground state.", "In our tests on crystals of molecules, so narrow a gap in r²SCAN+rVV10 was typically 25 to 40% narrower than HSE06's."]}, "run_times": {"this_property": ["Our DFT code, r²SCAN+rVV10 single point with Bader charges (56 atoms, 72 k-points): 20 s on 16 vCPUs (AMD EPYC)."]}}